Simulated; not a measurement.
{"formula": "Ti4VSiSb2", "space_group": "I4/mcm", "property": "relaxed structure and formation energy", "method": {"name": "r²SCAN", "program": "dft", "known_error": "On magnetic metals in our tests, it missed measured formation enthalpies by 0.08 eV per atom and volumes by 2% on average. Its competing phases and elements may have used any of our builds. Put on one zero, their energies agreed within 0.13 meV per atom in nine of ten, but about one magnetic run in fifty ended in another state."}, "notes": ["A learned potential took the relaxation's first steps, and DFT finished it. No distortion of lower symmetry was looked for, except any that an order of spins or orbitals brings, so the crystal may be unstable against one.", "The values with spin–orbit coupling rest on a further run, with no atom moved and the spins started along c. All the others leave it out.", "The hull is built from a list of measured and predicted phases of these elements, in the same method. Most of those were relaxed by a learned potential and then loosely by DFT, which in a few left the potential's cell as it was.", "In our tests the cohesive energies of 22 transition metals missed by 0.4 eV per atom on average, and a compound carries its elements' errors in proportion.", "The states at the Fermi level are averaged over about 0.1 eV.", "Our list of phases has no other structure of this formula, so none was compared."], "caution": "Some of these results are doubtful; see the notes after them.", "values": {"formation_energy_eV_per_atom": -0.653, "energy_above_hull_meV_per_atom": 0, "cohesive_energy_eV_per_atom": 4.8, "band_gap_eV": 0.0, "states_at_fermi_level_per_eV_per_atom": 0.8, "unenhanced_sommerfeld_coefficient_mJ_per_K2_per_mol_of_atoms": 1.89, "density_g_per_cm3": 6.31, "volume_Å3_per_atom": 16.91, "magnetic_order": "antiferromagnetic", "kind_of_order_is_decided_in_this_method": true, "net_moment_μB_per_formula_unit": 0.0, "formation_energy_with_spin_orbit_eV_per_atom": -0.652, "band_gap_with_spin_orbit_eV": 0.0, "states_at_fermi_level_with_spin_orbit_per_eV_per_atom": 0.8, "dimensions_of_bonding": 3, "is_polar": false, "nearest_neighbours_Å": {"Si–Si": 2.53, "V–V": 2.53, "Ti–Si": 2.63, "V–Sb": 2.68}, "neighbours": {"Ti": "2 Si at 2.63 Å, 4 Sb (2 at 2.78 and 2 at 3.00 Å), 7 Ti at 2.96 to 3.26 Å and 2 V at 3.34 Å", "V": "2 V at 2.53 Å, 4 Sb at 2.68 Å and 8 Ti at 3.34 Å", "Si": "2 Si at 2.53 Å and 8 Ti at 2.63 Å", "Sb": "2 V at 2.68 Å and 8 Ti (4 at 2.78 and 4 at 3.00 Å)"}, "shortest_distances_of_other_pairs_Å": {"Sb–Sb": 3.62}, "lowest_mixture_of_other_formulas": [{"formula": "Ti5SiSb2", "space_group": "I4/mcm", "share_of_atoms": 0.667, "formation_energy_eV_per_atom": -0.698, "structure_is_from": "the Materials Project"}, {"formula": "TiSb", "space_group": "P6_3/mmc", "share_of_atoms": 0.167, "formation_energy_eV_per_atom": -0.567, "structure_is_from": "the Materials Project"}, {"formula": "V3Si", "space_group": "Pm-3n", "share_of_atoms": 0.167, "formation_energy_eV_per_atom": -0.509, "structure_is_from": "the Materials Project"}], "energy_above_that_mixture_meV_per_atom": -8}, "structure": {"cell": {"a": 10.336, "c": 5.064}, "sites": [["Ti", "16k", 0.0743, 0.2101, 0], ["V", "4b", 0, 0.5, 0.25], ["Si", "4a", 0, 0, 0.25], ["Sb", "8h", 0.1615, 0.6615, 0]], "relaxed_in": "r²SCAN", "before_relaxation": {"source": "a calculated one, made by putting other elements into a structure from the Materials Project or the Crystallography Open Database and relaxing it with the learned potential PET-OMat", "space_group": "I4/mcm", "cell": {"a": 10.364, "c": 5.039}, "sites": [["Ti", "16k", 0.0747, 0.2102, 0], ["V", "4b", 0, 0.5, 0.25], ["Si", "4a", 0, 0, 0.25], ["Sb", "8h", 0.1606, 0.6606, 0]]}}, "notes_on_the_results": {"notes": ["The formation energy is relative to ω-Ti (lower in r²SCAN than its usual form), bcc V, diamond Si and rhombohedral Sb.", "The relaxed crystal is itself among the listed phases, one from our own calculations.", "Only some starts reach its moments, and DFT often gives such a metal moments that the real one lacks, so this one's may not be real."]}, "run_times": {"relaxation_and_ground_state": ["The learned potential PET-OMat, first guess at the structure, which DFT may not use (16 atoms): 12 s on 4 vCPUs (AMD EPYC).", "r²SCAN single point, 14 runs: from 13 s (16 atoms, 160 k-points, light settings) to 4.3 min (32 atoms, 180 k-points, spin-polarised) on 4 vCPUs, summing to 19 min.", "r²SCAN single point (32 atoms, 96 k-points, spin-polarised, light settings): 7 s on one H100 GPU.", "r²SCAN single point (16 atoms, 320 k-points, spin-polarised): 36 s on 16 vCPUs (AMD EPYC).", "r²SCAN relaxation, 2 runs (spin-polarised, 5 steps): 35 s (16 atoms, 160 k-points) and 90 s (32 atoms, 80 k-points) on 16 vCPUs (AMD EPYC).", "r²SCAN relaxation (16 atoms, 160 k-points, spin-polarised, 5 steps): 63 s on 4 vCPUs (AMD EPYC 9R45).", "r²SCAN single point with band energies (32 atoms, 180 k-points, bands at 118 k-points, spin-polarised): 2.9 min on 16 vCPUs (AMD EPYC).", "r²SCAN single point with density of states (32 atoms, 48 k-points, 384-point k-mesh for the density of states, spin-polarised): 5 s on one H100 GPU.", "r²SCAN+SOC single point with density of states (32 atoms, 48 k-points, 384-point k-mesh for the density of states): 27 min on 16 vCPUs (AMD EPYC).", "Together these used 10 vCPU-hours and 11 s of an H100."]}}